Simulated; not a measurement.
{"formula": "HgH2SeBr2", "space_group": "Cmc2_1", "property": "effective masses", "method": {"name": "r²SCAN+rVV10 without spin–orbit coupling or phonons, as the bare bands' conductivity masses, averaged over each edge's carriers at 300 K", "program": "The DFT code and BoltzTraP2 26.3.1", "known_error": "In our tests against HSE06 with spin–orbit coupling, r²SCAN's mean masses were 8% off for the electrons of 12 semiconductors and 13% off for the holes of nine, which were mostly too light."}, "notes": ["A carrier's mass is the harmonic mean over directions.", "The distance to the next band is the least at one k-point, among the states within 0.1 eV of the edge.", "Spin–orbit coupling on its heavy atoms can change the masses markedly.", "Coordinates of k are in the reciprocal axes of the conventional cell.", "The remaining notes are on the crystal's structure and ground state.", "The gap in r²SCAN+rVV10 is typically 20 to 30% too narrow, by our tests."], "caution": "The crystal's structure or ground state is in some doubt; see the notes after the results.", "structure": {"cell": {"a": 10.86, "b": 7.44, "c": 6.611}, "sites": [["Hg", "4a", 0, 0.1252, 0], ["H", "8b", 0.097, 0.3052, 0.398], ["Se", "4a", 0, 0.3892, 0.2708], ["Br", "8b", 0.1686, 0.1223, 0.6934]], "relaxed_in": "r²SCAN+rVV10", "starting_structure": "a calculated one from the Alexandria database"}, "values": {"electron_mass_mₑ": 0.39, "electron_masses_by_direction_mₑ": {"along c": 0.34, "along b": 0.39, "along a": 0.49}, "electron_density_of_states_mass_mₑ": 0.38, "effective_density_of_conduction_states_at_300_K_per_cm3": 5.9e+18, "conduction_bottom_at": "Γ", "distance_to_the_next_conduction_band_eV": 0.4, "hole_mass_mₑ": 2.3, "hole_masses_by_direction_mₑ": {"along a": 1.3, "along c": 2.3, "along b": 8.0}, "hole_density_of_states_mass_mₑ": 3.6, "effective_density_of_valence_states_at_300_K_per_cm3": 1.7e+20, "valence_top_at": "zone-boundary point k = (1, 0, 0)", "distance_to_the_next_valence_band_eV": 0.03}, "ground_state": {"method": "r²SCAN+rVV10", "program": "dft", "energy_above_hull_meV_per_atom": 28, "magnetic_order": "none"}, "notes_on_the_results": {"notes": ["The remaining notes are on the crystal's structure and ground state.", "The crystal's relaxation moved far from the starting structure."]}, "run_times": {"this_property": ["r²SCAN+rVV10 single point with band energies, 6 runs (12 atoms, 36 k-points): from 6 s (bands at 50 k-points) to 33 s (bands at 320 k-points) on 16 vCPUs, summing to 1.9 min.", "BoltzTraP2, band interpolation and Boltzmann transport (12 atoms, 6 bands, 565 irreducible k-points): 12 s on 4 vCPUs (Intel Xeon).", "Together these used 31 vCPU-minutes."]}}